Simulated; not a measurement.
{"formula": "CuP2", "space_group": "P2_1/c", "property": "band gap under pressure", "method": {"name": "r²SCAN, from cells of slightly less and more volume with the shape and atoms relaxed, at 0 K", "program": "dft", "known_error": "In our tests of r²SCAN on nine mostly stiff crystals without moments, the gap's dE/d ln V was on average 1.0 eV from the measured one and its dE/dP 7 meV per GPa, though a soft crystal's error per GPa can be many times that."}, "caution": "Some of these results are doubtful; see the notes after them.", "values": {"gap_slope_with_pressure_meV_per_GPa": 2.4, "gap_slope_with_log_volume_eV": -0.23, "least_direct_gap_slope_with_log_volume_eV": 0.09, "hydrostatic_bulk_modulus_GPa": 98.6}, "structure": {"cell": {"a": 5.769, "b": 4.792, "c": 7.507, "beta": 112.52}, "sites": [["Cu", "4e", 0.1459, 0.0399, 0.42], ["P", "4e", 0.2448, 0.7202, 0.6996], ["P", "4e", 0.4072, 0.1164, 0.0807]], "relaxed_in": "r²SCAN", "starting_structure": "a measured one from the Crystallography Open Database"}, "ground_state": {"method": "r²SCAN", "program": "dft", "energy_above_hull_meV_per_atom": 0, "band_gap_eV": 1.0, "magnetic_order": "none"}, "notes_on_the_results": {"notes": ["With 2% less and more volume (steps of 0.02 in ln V), and the shape and atoms relaxed, the pressure changes by +2.06 and −1.88 GPa, which is a bulk modulus of 98.6 GPa. Each 1% of volume changes a by 0.25%, b by 0.33% and c by 0.36%, and the angles too.", "The r²SCAN gap changes by +4 meV when squeezed and by −5 meV when stretched, so dE/d ln V is −0.23 eV and dE/dP is 2.4 meV per GPa.", "The least direct gap changes by −2 meV when squeezed and by +1 meV when stretched, so its dE/d ln V is 0.09 eV and its dE/dP is −0.9 meV per GPa.", "A slope of under 1 eV in the volume is within the method's error, so even its sign is unsure.", "The remaining notes are on the crystal's structure and ground state.", "At its size, the gap in r²SCAN is typically 20 to 40% too narrow, by our tests, and can be under half the real one."]}, "run_times": {"this_property": ["r²SCAN relaxation in a fixed cell, 7 runs (12 atoms, 200 k-points): from 16 s (4 steps) to 66 s (6 steps) on 16 vCPUs, summing to 4.2 min.", "r²SCAN single point with band energies, 3 runs (12 atoms, 48 k-points, bands at 70 k-points): 12 s each on 4 vCPUs (AMD EPYC), summing to 36 s.", "Together these used 69 vCPU-minutes."]}}